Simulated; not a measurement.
{"formula": "La3IrIn2", "space_group": "Cmmm", "property": "orbital make-up of the electronic states", "method": {"name": "r²SCAN, with Löwdin's projections of the states", "program": "our DFT code", "known_error": "In our tests on 61 crystals, our DFT code and VASP agreed within 0.05 eV on a centre and 1 point on a share nine times in ten, but another choice of orbitals often changes a share by 10 to 60% of itself, and typically moves a centre by 0.1 eV, or by 0.3 for an early metal's d and 0.7 for a metal's p."}, "notes": ["Our DFT code projects the states on free atoms' orbitals, made orthogonal by Löwdin's method, and our own script averages over energy, so counts and shares are approximate.", "A shell's centre is the mean energy of the middle 80% of its filled states, over all its element's atoms, and its marks are the means around their 10% and 90% points. Its count includes its share of the bonds, so a formally empty shell has one too.", "Energies are from the Fermi level, and states are counted down to −12 eV, or −17 for La 5d, In 5s and In 5p. A shell may have gaps between its marks, so its centre is a mean and needn't be a level. Weight in a distant band can pull a mark far out, and the centre too.", "Densities of states are of both spins, and are converged to about 5%, except beside narrow peaks and in dips. Those at the Fermi level are averaged over about 0.1 eV, so beside a steep edge they take in its tail.", "The rest of the states lies in shells that aren't named, such as most elements' outer s, or in no orbital, as between the atoms. Most metals' empty p shells aren't projected on, so their neighbours' counts and shares take in part of that weight.", "The d shell of La is wide enough to take in part of the neighbours' states, so its weight in the filled states and at the Fermi level can be too high.", "The f shell of La is empty in the free atom, so its count is mixed in from other states, and its weight in the filled states and at the Fermi level depends much on the projection.", "These states are calculated without spin–orbit coupling, which would split In 5p and Ir 5d."], "structure": {"cell": {"a": 5.402, "b": 17.233, "c": 3.963}, "sites": [["La", "2a", 0, 0, 0], ["La", "4j", 0, 0.3704, 0.5], ["Ir", "2b", 0.5, 0, 0], ["In", "4i", 0, 0.1987, 0]], "relaxed_in": "r²SCAN", "starting_structure": "a calculated one from the Alexandria database"}, "values": {"filled_shells": {"La 5d": {"electrons_per_atom": 2.1, "centre_eV": -2.07, "lower_mark_eV": -4.5, "upper_mark_eV": -0.2}, "La 4f": {"electrons_per_atom": 0.2, "centre_eV": -1.76, "lower_mark_eV": -3.3, "upper_mark_eV": -0.2}, "Ir 5d": {"electrons_per_atom": 7.9, "centre_eV": -2.86, "lower_mark_eV": -3.5, "upper_mark_eV": -1.8}, "In 5s": {"electrons_per_atom": 1.2, "centre_eV": -5.24, "lower_mark_eV": -6.7, "upper_mark_eV": -2.8}, "In 5p": {"electrons_per_atom": 2.0, "centre_eV": -1.59, "lower_mark_eV": -4.8, "upper_mark_eV": -0.3}}, "states_at_the_fermi_level_per_eV_per_atom": 0.94, "mean_states_per_eV_per_atom_in_ranges_from_the_fermi_level": {"−1.5 to 0 eV": 0.72, "−0.3 to 0 eV": 0.84, "0 to 0.3 eV": 0.87, "0 to 1.5 eV": 0.99}, "shares_at_the_fermi_level_percent": {"La 5d": 56, "In 5p": 21, "La 4f": 6, "Ir 5d": 4, "In 5s": 2, "the rest": 11}, "states_at_the_fermi_level_per_eV_per_atom_of_its_element": {"La 5d": 1.06, "La 4f": 0.11, "Ir 5d": 0.25, "In 5s": 0.052, "In 5p": 0.58}}, "ground_state": {"method": "r²SCAN", "program": "our DFT code", "energy_above_hull_meV_per_atom": 97, "magnetic_order": "none"}, "notes_on_the_results": {"notes": ["Within 1.5 eV of the Fermi level the density of states, per eV and atom and averaged over about 0.1 eV, is highest (1.36) at +1.45 eV. Within 1.5 eV of the Fermi level it is lowest (0.54) at −0.80 eV."]}, "run_times": {"this_property": ["Our DFT code, r²SCAN single point with density of states (6 atoms, 441 k-points, 2,873-point k-mesh for the density of states): 21 s on 16 vCPUs (AMD EPYC)."]}}